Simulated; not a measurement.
{"formula": "Ba2InTcO6", "space_group": "Fm-3m", "property": "magnetic ground state among collinear orders", "method": {"name": "r²SCAN", "program": "dft", "known_error": "On oxides and halides that come out as metals without a U in our tests, it told rightly whether a magnet has a net moment or is an antiferromagnet in 25 of 44, and gave moments to 32 of 38 that have no magnetic order. Its competing phases and elements may have used any of our builds. Put on one zero, their energies agreed within 0.13 meV per atom in nine of ten, but about one magnetic run in fifty ended in another state."}, "notes": ["The moments are spins alone, and a site's is that within a sphere whose radius is about 0.4 of its atom's shortest bond. That holds only a third to three quarters of a 4d or 5d ion's spin.", "The polarisation is averaged over about 0.1 eV.", "Without a U, r²SCAN can turn an insulating oxide or halide with moments into a metal.", "r²SCAN can give a metal moments that are too large, or that the real one lacks, and can choose the wrong order."], "caution": "Some of these results are doubtful; see the notes after them.", "structure": {"cell": {"a": 8.231}, "sites": [["Ba", "8c", 0.25, 0.25, 0.25], ["In", "4a", 0, 0, 0], ["Tc", "4b", 0.5, 0.5, 0.5], ["O", "24e", 0.2612, 0, 0]], "relaxed_in": "r²SCAN", "starting_structure": "a calculated one from the Alexandria database"}, "values": {"magnetic_order": "ferromagnetic", "kind_of_order_is_decided_in_this_method": true, "net_moment_μB_per_formula_unit": 2.0, "magnetisation_T": 0.17, "site_moments_μB": {"Tc": 1.15, "O": 0.04}, "spin_polarisation_at_fermi_level_percent": 100, "whole_band_gap_of_the_insulating_spin_eV": 2.75, "list_of_orders": [{"order": "parallel spins", "energy_meV_per_magnetic_atom": 0}, {"order": "spins opposed in 1/4 of the Tc–Tc pairs at 5.82 Å", "energy_meV_per_magnetic_atom": 24}, {"order": "spins opposed in half of the Tc–Tc pairs at 5.82 Å", "energy_meV_per_magnetic_atom": 44}, {"order": "spins opposed in 2/3 of the Tc–Tc pairs at 5.82 Å", "energy_meV_per_magnetic_atom": 59}]}, "ground_state": {"method": "r²SCAN", "program": "dft", "energy_above_hull_meV_per_atom": 0}, "notes_on_the_results": {"notes": ["By their coarse meshes of k-points, the list's energies can be several meV off.", "This is the lowest state found from nine collinear starts. The list's distances and energies, per Tc, are from rougher runs with fewer k-points, on the structure relaxed from parallel spins. With the two compared states relaxed and with the full k-points, the best other state of short period (spins opposed in half of the pairs at 5.82 Å) lies 42 meV per Tc higher. An order that turns over less often, as with two layers up and two down, or unevenly, as with one spin in four, lies closer to parallel spins, at +19.6 meV per Tc with the full k-points, but isn't counted as the best other state. The list leaves out the state without moments, which lies at +645.", "The Tc ions lie on a symmetry axis and, by a rough count from the net moment, may have their d level partly filled. Uniform strains that split it led to no clearly lower state, but no run started from a Jahn–Teller distortion that alternates from ion to ion. So r²SCAN could have missed a gap that needs such a distortion, or an order of the orbitals or charges.", "It is a half-metal, with its gap in the minority spin."]}}